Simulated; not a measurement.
{"formula": "MgZnGa2", "space_group": "P4/mmm", "property": "orbital make-up of the electronic states", "method": {"name": "r²SCAN, with Löwdin's projections of the states", "program": "our DFT code", "known_error": "In our tests on 61 crystals, our DFT code and VASP agreed within 0.05 eV on a centre and 1 point on a share nine times in ten, but another choice of orbitals often changes a share by 10 to 60% of itself, and typically moves a centre by 0.1 eV, or by 0.3 for an early metal's d and 0.7 for a metal's p."}, "notes": ["Our DFT code projects the states on free atoms' orbitals, made orthogonal by Löwdin's method, and our own script averages over energy, so counts and shares are approximate.", "A shell's centre is the mean energy of the middle 80% of its filled states, over all its element's atoms, and its marks are the means around their 10% and 90% points. Its count includes its share of the bonds, so a formally empty shell has one too.", "In our tests against measurement (in arXiv:1505.05245 and arXiv:2007.11150), r²SCAN put the d states of Zn and Cd 1.6 to 3.2 eV too high.", "Energies are from the Fermi level, and states are counted down to −17 eV. A shell may have gaps between its marks, so its centre is a mean and needn't be a level. Weight in a distant band can pull a mark far out, and the centre too.", "Densities of states are of both spins, and are converged to about 5%, except beside narrow peaks and in dips. Those at the Fermi level are averaged over about 0.1 eV, so beside a steep edge they take in its tail.", "The rest of the states lies in shells that aren't named, such as most elements' outer s, or in no orbital, as between the atoms. Most metals' empty p shells aren't projected on, so their neighbours' counts and shares take in part of that weight."], "values": {"filled_shells": {"Zn 3d": {"electrons_per_atom": 10.0, "centre_eV": -7.77, "lower_mark_eV": -8.0, "upper_mark_eV": -7.5}, "Ga 4s": {"electrons_per_atom": 1.4, "centre_eV": -6.15, "lower_mark_eV": -9.9, "upper_mark_eV": -1.6}, "Ga 4p": {"electrons_per_atom": 2.7, "centre_eV": -3.74, "lower_mark_eV": -8.3, "upper_mark_eV": -0.7}}, "states_at_the_fermi_level_per_eV_per_atom": 0.31, "mean_states_per_eV_per_atom_in_ranges_from_the_fermi_level": {"−1.5 to 0 eV": 0.31, "−0.3 to 0 eV": 0.31, "0 to 0.3 eV": 0.32, "0 to 1.5 eV": 0.33}, "shares_at_the_fermi_level_percent": {"Ga 4p": 56, "Ga 4s": 16, "Zn 3d": 1, "the rest": 27}, "states_at_the_fermi_level_per_eV_per_atom_of_its_element": {"Zn 3d": 0.011, "Ga 4s": 0.099, "Ga 4p": 0.34}}, "structure": {"cell": {"a": 4.071, "c": 4.078}, "sites": [["Mg", "1a", 0, 0, 0], ["Zn", "1c", 0.5, 0.5, 0], ["Ga", "2e", 0, 0.5, 0.5]], "relaxed_in": "r²SCAN", "starting_structure": "a calculated one from the Alexandria database"}, "ground_state": {"method": "r²SCAN", "program": "our DFT code", "energy_above_hull_meV_per_atom": 81, "magnetic_order": "none"}, "notes_on_the_results": {"notes": ["Within 1.5 eV of the Fermi level the density of states, per eV and atom and averaged over about 0.1 eV, is highest (0.38) at +1.45 eV. Within 1.5 eV of the Fermi level it is lowest (0.29) at −0.75 eV.", "The remaining notes are on the crystal's structure and ground state.", "Another structure of this formula, one from Alexandria in space group Pnma, lies 45 meV per atom below the crystal."]}, "run_times": {"this_property": ["Our DFT code, r²SCAN single point with density of states (4 atoms, 9×9×9 k-mesh, 16×16×16 k-mesh for the density of states): 21 s on 4 vCPUs (Intel Xeon)."]}}